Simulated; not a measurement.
{"material": "amorphous SiO₂/largely crystalline HfO₂ with an oxide layer of 50% Ac and 50% Tl, at 3.6×10¹⁴ cations/cm²", "family": "thinner and thicker dipole layers between amorphous silica and largely crystalline hafnia", "design": {"dopant": "Ac", "codopant": "Tl", "share": 50, "cations": 4}, "added_cations_1e14_per_cm2": {"Ac": 1.81, "Tl": 1.81}, "method": "Learned potentials made this structure. NEP89 quenched the two films, and PET-MAD relaxed them, and then, with every mass set to 25 u, melted the middle of the stack at 5000 K, held it at 3200 K for 4.5 ps, cooled it to 1400 K in 9 ps and then to 100 K, and relaxed it. r²SCAN at 500 eV (PAW, Γ point, dipole correction) then relaxed it for up to 12 steps, towards 0.12 eV/Å. Atoms tagged 0 stayed where the potentials put them, and those tagged 2 moved as one body. The undoped stacks' and crystalline oxides' values were calculated beforehand in the DFT code, with the same PAW files. A threshold shift is the vacuum step of a blank, which is the same stack with a layer of HfO₂, less this stack's. The blank's layer has as many cations as this one. What HSE06 adds to the blank is taken from a blank with eight. No cell was tested for whether bonds still join the silica to the hafnia.", "check_against_measurements": "At this dose the method failed its check. With La, Al and Y, mean shifts from the blank were 0.165 V off, where predicting no shift gives 0.166, though the three came out in the measured order. From the stack with no layer, which wasn't the check's zero, they were 0.05 V off. The measured values were interpolated or scaled from other doses, and the other elements and quantities are unchecked at this one. No measured shift was compared for Ac. No measured shift was compared for Tl.", "limits": "There is no silicon channel, gate metal or fixed charge, and the layer was put at the interface by hand. The potentials have no explicit long-range electrostatics. PET-MAD's energies favour large dipoles more than r²SCAN's do, so it probably exaggerates differences between layers. The slab's free faces can set its gap. The melt's height is fixed by an assumed volume for each oxide, which the added thickness mostly repeats.", "note": "This is one small glass. Its step scatters from glass to glass by 0.6 to 1.2 V, depending on the layer, so only the mean of many is a prediction. A state's shares are as the DFT code divides it among the atoms, and another division would give other shares.", "zero_of_the_shifts": "The blank only adds HfO₂ to HfO₂, which should shift nothing, yet its vacuum step lies 0.21 ± 0.05 V from that of the stack with no layer, for an unknown cause. So the zero of these shifts is unsure by about that much, and those from the blank were mostly more negative than the measured ones.", "threshold_shift_of_all_cells_V": {"mean": -0.551, "standard_error": 0.073, "cells": 127, "mean_from_the_stack_with_no_layer": -0.332}, "r2SCAN": {"vacuum_step_hafnia_less_silica_eV": -1.685, "slab_gap_eV": 3.938, "highest_filled_state_shares": {"O": 0.61, "Si": 0.02, "Hf": 0.01, "Tl": 0.34, "Ac": 0.02}, "lowest_empty_state_shares": {"O": 0.4, "Si": 0.0, "Hf": 0.6, "Tl": 0.0, "Ac": 0.0}, "threshold_shift_V": 0.288, "largest_force_left_eV_per_angstrom": 0.033, "dopants": {"Ac": {"effective_coordination_number": 4.88, "oxygen_bond_angstrom": 2.486, "share_of_its_oxygens_on_Si": 0.58, "share_of_its_oxygens_on_Hf": 0.58}, "Tl": {"effective_coordination_number": 3.82, "oxygen_bond_angstrom": 2.682, "share_of_its_oxygens_on_Si": 0.9, "share_of_its_oxygens_on_Hf": 0.3}}, "Si_O_Si_bridges": 42, "oxygens_on_one_Si": 12, "O_O_bonds": 0}, "structure_from_the_learned_potentials": {"cell_angstrom": [10.5, 10.5, 28.0], "elements": "O Si Si Si O O O Si O O O Si Si O Si O Si Si Si O Si O O Si O O O Si Si O O O O O Si O O Si O O Si O O O O Si O O Si O O O O Si O Si O O O Si Si O O Si O O O O O O O O O O O O O O O Hf O O O Hf O O O Hf O O Hf O Hf O O O O Hf O O O Hf O O Hf O O Hf Hf Hf O O O Hf O Hf O O O O O Hf Hf Hf Hf O O O Hf Hf O O Hf O O O Hf Hf Hf O Hf O O O O O Tl Ac O Tl Ac O", "tags": "00111100000110111001000110100110001110100111110011010100111110001101111012212111111212121221211121122221122121122121221212122111122212221121222111111111", "positions_angstrom": [[3.377, 3.662, 5.893], [4.443, 4.417, 6.877], [7.287, 6.675, 8.99], [2.642, 9.515, 14.96], [7.09, 4.539, 12.572], [2.308, 3.597, 13.387], [4.053, 10.207, 8.342], [3.452, 9.07, 7.339], [10.32, 10.194, 5.707], [0.429, 7.787, 6.99], [9.6, 4.135, 7.204], [7.036, 6.456, 15.259], [4.967, 10.498, 9.697], [0.727, 4.237, 5.249], [6.157, 4.0, 13.77], [4.106, 9.912, 10.964], [0.28, 8.52, 11.228], [1.226, 7.245, 8.338], [0.24, 4.218, 8.323], [4.844, 3.279, 13.166], [5.361, 7.169, 6.821], [0.87, 9.965, 8.161], [9.397, 2.346, 5.216], [7.229, 4.318, 10.965], [0.093, 1.416, 10.195], [4.699, 8.564, 6.435], [9.223, 9.223, 11.183], [9.644, 3.925, 5.618], [10.428, 0.563, 8.837], [6.55, 6.888, 16.818], [8.924, 10.42, 8.968], [4.219, 6.012, 6.754], [7.773, 5.666, 7.849], [6.551, 6.678, 5.829], [2.932, 10.224, 12.061], [4.954, 1.619, 9.659], [10.444, 3.918, 9.853], [0.819, 9.331, 6.661], [3.389, 9.532, 13.491], [2.749, 7.837, 8.177], [1.814, 3.294, 6.096], [7.451, 5.819, 10.363], [1.48, 9.662, 11.56], [3.541, 9.534, 16.371], [7.028, 2.908, 14.6], [3.385, 2.89, 12.467], [6.019, 4.172, 6.484], [0.948, 5.666, 8.434], [8.15, 9.407, 9.899], [6.532, 9.917, 9.957], [9.992, 1.498, 7.583], [0.249, 7.514, 12.469], [1.41, 1.772, 5.685], [4.537, 3.19, 9.76], [2.364, 9.515, 6.21], [7.235, 5.285, 6.339], [7.387, 7.709, 14.363], [3.015, 1.306, 12.385], [0.659, 7.839, 9.788], [9.884, 2.78, 10.863], [6.99, 1.505, 15.4], [4.112, 3.984, 8.402], [5.928, 7.349, 8.349], [10.37, 1.303, 6.002], [5.837, 3.917, 10.317], [10.215, 2.86, 12.411], [1.483, 3.366, 7.694], [8.204, 7.954, 9.22], [8.464, 5.68, 15.469], [8.265, 3.095, 10.685], [3.401, 3.383, 10.906], [8.346, 4.826, 5.223], [8.616, 1.405, 19.046], [3.368, 5.314, 20.967], [10.366, 0.063, 20.964], [10.294, 4.143, 17.066], [6.866, 7.841, 20.776], [5.884, 5.324, 14.77], [1.176, 5.339, 15.24], [3.336, 7.982, 18.655], [5.169, 6.675, 19.088], [1.576, 1.443, 19.1], [10.296, 9.459, 16.98], [10.368, 3.84, 22.352], [1.738, 9.236, 18.593], [8.616, 2.546, 22.724], [3.329, 1.418, 17.219], [1.617, 1.176, 21.246], [5.199, 1.42, 19.03], [5.116, 7.798, 22.732], [3.368, 3.838, 22.349], [6.916, 9.64, 17.19], [5.119, 1.175, 21.246], [10.352, 6.74, 17.197], [1.609, 6.72, 19.096], [5.054, 3.972, 18.981], [3.366, 2.587, 20.763], [8.692, 0.167, 17.393], [3.423, 4.188, 17.017], [1.621, 4.986, 22.783], [3.367, 0.06, 20.961], [8.617, 6.432, 21.264], [1.616, 2.546, 22.717], [8.661, 3.919, 19.006], [1.648, 5.424, 17.195], [8.617, 10.242, 22.78], [10.368, 5.316, 20.971], [6.846, 8.152, 18.605], [10.366, 9.095, 22.359], [1.57, 0.299, 17.274], [3.381, 6.685, 17.143], [5.117, 2.545, 22.718], [10.36, 2.591, 20.765], [8.711, 5.327, 17.515], [5.118, 4.985, 22.782], [10.416, 8.122, 18.643], [10.358, 7.842, 20.778], [8.614, 7.799, 22.738], [8.65, 9.172, 18.892], [6.866, 2.589, 20.764], [6.857, 4.409, 17.306], [8.616, 1.179, 21.249], [6.851, 2.908, 18.727], [5.119, 6.427, 21.26], [6.868, 3.838, 22.352], [5.628, 0.655, 15.229], [4.971, 9.191, 18.655], [6.882, 1.733, 17.055], [5.089, 0.226, 17.239], [3.367, 9.094, 22.355], [6.869, 5.314, 20.968], [1.618, 10.241, 22.777], [10.406, 2.828, 18.677], [5.116, 10.241, 22.778], [1.614, 7.799, 22.73], [8.619, 4.987, 22.784], [5.036, 5.367, 17.501], [3.335, 2.834, 18.649], [6.867, 9.093, 22.358], [1.621, 3.984, 18.768], [1.617, 6.428, 21.26], [6.868, 0.061, 20.964], [3.365, 7.839, 20.775], [8.47, 6.687, 19.028], [1.672, 0.331, 15.185], [10.448, 1.536, 17.08], [2.775, 6.224, 13.432], [0.439, 3.015, 14.593], [8.39, 0.708, 15.324], [6.406, 9.602, 13.208], [10.083, 7.589, 14.722], [1.8, 8.163, 15.022]]}, "structure_after_r2SCAN": {"cell_angstrom": [10.5, 10.5, 28.0], "elements": "O Si Si Si O O O Si O O O Si Si O Si O Si Si Si O Si O O Si O O O Si Si O O O O O Si O O Si O O Si O O O O Si O O Si O O O O Si O Si O O O Si Si O O Si O O O O O O O O O O O O O O O Hf O O O Hf O O O Hf O O Hf O Hf O O O O Hf O O O Hf O O Hf O O Hf Hf Hf O O O Hf O Hf O O O O O Hf Hf Hf Hf O O O Hf Hf O O Hf O O O Hf Hf Hf O Hf O O O O O Tl Ac O Tl Ac O", "tags": "00111100000110111001000110100110001110100111110011010100111110001101111012212111111212121221211121122221122121122121221212122111122212221121222111111111", "positions_angstrom": [[3.377, 3.662, 5.893], [4.443, 4.417, 6.877], [7.276, 6.663, 8.991], [2.393, 9.221, 14.762], [7.003, 4.38, 12.533], [2.189, 3.472, 13.249], [4.053, 10.207, 8.342], [3.452, 9.07, 7.339], [10.32, 10.194, 5.707], [0.429, 7.787, 6.99], [9.6, 4.135, 7.204], [6.688, 6.187, 15.074], [4.965, 10.476, 9.686], [0.727, 4.237, 5.249], [5.98, 3.753, 13.615], [4.07, 9.858, 10.915], [0.186, 8.424, 11.168], [1.226, 7.245, 8.338], [0.24, 4.218, 8.323], [4.727, 3.013, 12.944], [5.361, 7.169, 6.821], [0.87, 9.965, 8.161], [9.397, 2.346, 5.216], [7.145, 4.282, 10.91], [0.072, 1.42, 10.185], [4.699, 8.564, 6.435], [9.165, 9.185, 11.173], [9.644, 3.925, 5.618], [10.428, 0.563, 8.837], [6.143, 6.603, 16.599], [8.925, 10.407, 8.965], [4.219, 6.012, 6.754], [7.773, 5.666, 7.849], [6.551, 6.678, 5.829], [2.841, 10.081, 11.974], [5.002, 1.595, 9.652], [10.408, 3.915, 9.846], [0.819, 9.331, 6.661], [3.263, 9.32, 13.37], [2.749, 7.837, 8.177], [1.814, 3.294, 6.096], [7.391, 5.806, 10.37], [1.389, 9.544, 11.487], [3.242, 9.175, 16.204], [6.786, 2.628, 14.458], [3.228, 2.722, 12.332], [6.019, 4.172, 6.484], [0.948, 5.666, 8.434], [8.132, 9.39, 9.874], [6.518, 9.888, 9.933], [9.992, 1.498, 7.583], [0.139, 7.299, 12.285], [1.41, 1.772, 5.685], [4.486, 3.139, 9.731], [2.364, 9.515, 6.21], [7.235, 5.285, 6.339], [7.06, 7.412, 14.157], [2.822, 1.15, 12.321], [0.575, 7.839, 9.709], [9.767, 2.762, 10.782], [6.661, 1.202, 15.198], [4.112, 3.984, 8.402], [5.928, 7.349, 8.349], [10.37, 1.303, 6.002], [5.706, 3.955, 10.337], [9.965, 2.794, 12.345], [1.483, 3.366, 7.694], [8.203, 7.938, 9.197], [8.09, 5.383, 15.303], [8.161, 3.081, 10.506], [3.251, 3.211, 10.774], [8.346, 4.826, 5.223], [8.289, 1.034, 18.809], [3.023, 4.935, 20.715], [10.022, -0.316, 20.712], [9.976, 3.766, 16.814], [6.522, 7.462, 20.525], [5.554, 5.032, 14.61], [0.878, 5.086, 15.047], [3.016, 7.637, 18.404], [4.811, 6.316, 18.848], [1.224, 1.066, 18.862], [9.967, 9.092, 16.745], [10.023, 3.461, 22.101], [1.397, 8.866, 18.376], [8.271, 2.167, 22.472], [2.986, 1.065, 17.01], [1.272, 0.798, 20.995], [4.87, 1.078, 18.794], [4.771, 7.42, 22.481], [3.023, 3.46, 22.098], [6.565, 9.3, 16.961], [4.774, 0.797, 20.995], [10.022, 6.372, 16.991], [1.285, 6.356, 18.856], [4.702, 3.626, 18.732], [3.021, 2.208, 20.512], [8.356, -0.191, 17.143], [3.076, 3.83, 16.773], [1.276, 4.607, 22.532], [3.022, -0.318, 20.709], [8.272, 6.053, 21.012], [1.272, 2.167, 22.466], [8.337, 3.556, 18.78], [1.327, 5.09, 16.982], [8.273, 9.864, 22.529], [10.023, 4.937, 20.72], [6.491, 7.808, 18.367], [10.021, 8.717, 22.108], [1.226, -0.079, 17.06], [3.047, 6.344, 16.894], [4.772, 2.166, 22.467], [10.015, 2.212, 20.514], [8.412, 4.958, 17.289], [4.773, 4.606, 22.531], [10.071, 7.765, 18.405], [10.013, 7.464, 20.526], [8.27, 7.421, 22.487], [8.307, 8.813, 18.641], [6.521, 2.21, 20.512], [6.527, 4.098, 17.106], [8.272, 0.8, 20.998], [6.511, 2.586, 18.497], [4.774, 6.049, 21.009], [6.524, 3.459, 22.1], [5.268, 0.406, 15.032], [4.64, 8.851, 18.459], [6.584, 1.407, 16.848], [4.761, -0.106, 17.027], [3.022, 8.715, 22.104], [6.524, 4.935, 20.717], [1.274, 9.862, 22.526], [10.061, 2.45, 18.427], [4.771, 9.862, 22.527], [1.27, 7.421, 22.479], [8.274, 4.608, 22.533], [4.689, 5.02, 17.242], [2.993, 2.49, 18.407], [6.522, 8.715, 22.107], [1.275, 3.614, 18.54], [1.272, 6.05, 21.009], [6.523, -0.318, 20.712], [3.02, 7.46, 20.524], [8.127, 6.326, 18.789], [1.436, 0.045, 14.985], [10.11, 1.156, 16.839], [2.574, 6.022, 13.195], [0.348, 2.636, 14.451], [8.018, 0.339, 15.093], [6.245, 9.358, 13.039], [9.821, 7.156, 14.497], [1.535, 7.893, 14.773]]}, "run_times": ["melt and quench of 2 cells with the learned potential PET-MAD, 64 runs (152 atoms): 2,760 to 8,044 s each on 4 vCPUs (AMD EPYC).", "r²SCAN relaxation, 127 runs (152 atoms): 263 to 1,882 s each on 16 vCPUs (AMD EPYC, Intel Xeon).", "HSE06 single point, 4 runs (152 atoms): 665 to 1,235 s each on 16 vCPUs (AMD EPYC, Intel Xeon)."]}